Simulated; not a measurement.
{"formula": "MnPd4Pt", "space_group": "Cmmm", "property": "electric field gradients and quadrupole couplings", "method": {"name": "r²SCAN", "program": "our DFT code", "known_error": "These runs use our DFT code's usual PAW data, as the ground state did."}, "notes": ["The gradients are for atoms at rest. Vzz is the tensor's principal value of largest size. A coupling is the size of eQVzz/h, for the isotope's tabulated quadrupole moment Q (Stone, IAEA, INDC(NDS)-0833, 2021). A site's number counts its element's sites in the structure's order.", "Spin–orbit coupling is left out, which can move the gradients at and beside Pt. In our tests it moved some heavy elements' by next to nothing, and Bi's in Bi₂Se₃ by over half.", "We haven't compared a gradient at Pt with measurement, so the known error doesn't cover it.", "The gradients are those of the magnetic state, whose order, uneven filling of the orbitals or slight distortion can give a site a gradient or an asymmetry that the structure's symmetry forbids. Where it makes a site's atoms differ, the largest is given. An NQR line leaves out the hyperfine field of that order, which would split it.", "The remaining notes are on the crystal's structure and ground state.", "r²SCAN can give a metal moments that are too large, or that the real one lacks, and can choose the wrong order."], "caution": "Some of these results are doubtful; see the notes after them.", "values": {"sites": {"Mn": {"Vzz_1e21_V_per_m2": -0.57, "asymmetry": 0.05, "isotope": "55Mn", "quadrupole_coupling_size_MHz": 4.51, "highest_NQR_line_MHz": 1.35}, "Pd1": {"Vzz_1e21_V_per_m2": 0.38, "asymmetry": 0.01, "isotope": "105Pd", "quadrupole_coupling_size_MHz": 6.13, "highest_NQR_line_MHz": 1.84}, "Pd2": {"Vzz_1e21_V_per_m2": 0.67, "asymmetry": 0.6, "isotope": "105Pd", "quadrupole_coupling_size_MHz": 10.7, "highest_NQR_line_MHz": 3.01}, "Pt": {"Vzz_1e21_V_per_m2": 3.16, "asymmetry": 0.65, "Vzz_axis": "along a"}}}, "structure": {"cell": {"a": 3.885, "b": 11.749, "c": 3.919}, "sites": [["Mn", "2a", 0, 0, 0], ["Pd", "4i", 0, 0.3363, 0], ["Pd", "4j", 0, 0.166, 0.5], ["Pt", "2c", 0.5, 0, 0.5]], "relaxed_in": "r²SCAN", "starting_structure": "a guess, made by putting other elements into another crystal's structure, and relaxing or resizing it with learned potentials"}, "ground_state": {"method": "r²SCAN", "program": "our DFT code", "energy_above_hull_meV_per_atom": 0, "magnetic_order": "ferromagnetic"}, "notes_on_the_results": {"notes": ["By Löwdin's projections in our DFT code, Pt's d orbitals hold 9.07 electrons, and dxy + dx²−y² − (dxz + dyz)/2 − dz² is −0.06, with z along the axis of Vzz. These counts move charge from anions to cations, so they compare only between sites with like neighbours, and to about 0.03 electron. A positive imbalance makes Vzz more positive, but uneven p orbitals, which aren't counted, often outweigh it.", "The gradient at Pd1, Pd2 and Pt is what is left of large parts that cancel. In our repeats of gradients over 0.3 × 10²¹ V/m² that passed our other checks, our DFT code's and VASP's sizes differed by over a quarter at 3 of 36 sites of Pd.", "At Mn, Pd1 and Pd2, a coarser mesh of k-points may change the gradient by up to a quarter, or by 0.04 × 10²¹ V/m² where it is small."]}, "run_times": {"this_property": ["Our DFT code, r²SCAN single point with electric field gradients (6 atoms, 4,200 k-points, spin-polarised): 48 s on 16 vCPUs (Intel Xeon).", "Our DFT code, r²SCAN single point with electric field gradients on a coarser k-mesh as a check (6 atoms, 2,112 k-points, spin-polarised): 1.8 min on 4 vCPUs (Intel Xeon).", "Our DFT code, r²SCAN single point (6 atoms, 972 k-points, spin-polarised): 97 s on 4 vCPUs (AMD EPYC).", "Together these used 26 vCPU-minutes."]}}